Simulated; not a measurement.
{"conductor": "Ru (hcp)", "boundary": "Σ7 (21-30)[0001] symmetric tilt boundary", "disorientation_deg": 21.8, "guest": "Zn", "series": ["The resistance that guests add to the Σ7 (21-30)[0001] symmetric tilt boundary of Ru (hcp)", "The resistance that Zn adds to conductors' grain boundaries"], "method": "Landauer transmission at zero bias between two semi-infinite perfect crystals, from plane-wave PAW DFT in our DFT code, in r²SCAN, PBEsol and LAK (the meta-GGA of Lebeda, Aschebrock and Kümmel), all on one structure. The junction's potential comes from a slab of 109 atoms, with about 15 Å or more of each crystal, k-points that span 38 Å or more, a Gaussian smearing of 0.1 eV and no search for lower electronic states. Each crystal's potential comes from a bulk run of its own. The plane waves fade out smoothly around 450 eV in r²SCAN, 360 eV in PBEsol and 570 eV in LAK. The conductance per area, G, is averaged over the electrons' energies at 300 K, with the atoms at rest, and is summed over 983 inequivalent k-points in r²SCAN, which the program refined. With G₁ and G₂ the perfect crystals' ballistic conductances, the specific resistance is 1/G − (1/G₁ + 1/G₂)/2, a formula that takes the arriving electrons' directions to be randomised. 1 fΩ m² is 10⁻¹⁵ Ω m². Those sizes and methods are of the cell with 3.28 guests per nm². The clean boundary has the same cutoffs, in its own repeat.", "structure_found_by": "The clean boundary is flat, ordered and at 0 K. 1,330 trials on interatomic potentials, ranked by the learned potential PET-MAD, proposed its forms. r²SCAN relaxed the best in a periodic bicrystal, whose boundaries are about 12 Å apart, and this is the lowest that ended soundly, or the simplest that ties with it. It was then set between two perfect crystals at r²SCAN's lattice, which were held at the offset of that bicrystal's grains, and r²SCAN relaxed the 18 Å between them again, in a slab with about 7 Å or more of each. At 1.64 guests per nm², a learned potential proposed the guest's sites, r²SCAN relaxed 6 of them, and the lowest sound one was taken. Each denser cell starts from that site in a smaller repeat, with no new search, so it needn't be the lowest form at its coverage, and whether it would form wasn't calculated. Every cell was relaxed as a bicrystal with guests at one of its two boundaries, whose grains could part and slide, and then between perfect crystals as the clean one was. The guests are an ordered array, and not a random one. The dilute guest had no moment over 0.1 μB, so no cell has spin.", "tests": "On 15 ordered grain boundaries in 11 conductors, 25 Å of each crystal in the slab changed the resistance by at most 0.5%. Relaxing a region about 10 Å thicker around each of those boundaries changed its resistance by at most 2%. As a second code, SIESTA with TBtrans repeated 200 of our smaller ordered boundaries in PBEsol, on the same structures and by the same formula. Of those, 95 had a guest, and 183 were drawn at random. It gave no result on 2 more. Our DFT code's whole resistance differed from SIESTA's by a median 1.3%, and by at most 20%. In seven null tests, in which the guest was the host's own atom in a shaken supercell, the resistance came within 1.5% of the clean boundary's, and our margin for a real change is twice that. Without the refined run, what the guests add in the main method moved by a median 0.2% of the clean boundary's resistance, and by at most 3%, in 51 cells of 19 cases. A null test at copper's coherent twin was then 3.6% off, so without that run the margin is 7% at a boundary that reflects under a tenth.", "lab_check": "We found no usable measurement of what a known amount of an impurity adds to a boundary's resistance. On elemental metals' clean boundaries this method missed its lab check, as in earlier studies, since real polycrystals resisted up to several times as much.", "the_dilute_site": {"about": "In r²SCAN, PBEsol and RPBE, on r²SCAN's structures, scaled to each method's lattice, at a fixed length and at 0 K. A negative energy favours the boundary over the guest's lowest site in the bulk. In 20 tests, twice the area moved such an energy by about 0.04 eV on average (3 to 6% of the mean size), and by 0.2 eV at most. The lab check above isn't of these energies.", "sort": "in place of Ru", "distance_from_the_boundary's_plane_A": 0.7}, "by_coverage": [{"guests_per_nm2": 1.64, "guests'_spacing_along_their_rows_and_between_those_A": [8.3, 7.3], "doubts": ["Some of these results are doubtful; see the notes after them."], "results": {"r²SCAN": {"specific_resistance_fOhm_m2": 0.712, "conductance_per_fOhm_m2": 0.7172, "perfect_crystal's_ballistic_conductance_per_fOhm_m2": 1.47, "percent_of_channels_reflected": 51.1, "program's_estimate_of_the_k_sum's_error_in_the_conductance_percent": 0.8}, "PBEsol": {"specific_resistance_fOhm_m2": 0.713, "conductance_per_fOhm_m2": 0.7151, "perfect_crystal's_ballistic_conductance_per_fOhm_m2": 1.46, "percent_of_channels_reflected": 51.0, "program's_estimate_of_the_k_sum's_error_in_the_conductance_percent": 0.8}, "LAK": {"specific_resistance_fOhm_m2": 0.719, "conductance_per_fOhm_m2": 0.7145, "perfect_crystal's_ballistic_conductance_per_fOhm_m2": 1.47, "percent_of_channels_reflected": 51.4, "program's_estimate_of_the_k_sum's_error_in_the_conductance_percent": 0.7}}, "clean_boundary's_specific_resistance_fOhm_m2": {"r²SCAN": 0.576, "PBEsol": 0.579, "LAK": 0.579}, "added_resistance_fOhm_m2": {"r²SCAN": 0.137, "PBEsol": 0.133, "LAK": 0.14}, "added_as_percent_of_the_clean": {"r²SCAN": 24, "PBEsol": 23, "LAK": 24}, "agreement": "All 3 methods with a value have it raise the resistance, by 23% to 24%.", "in_r²SCAN": {"guest's_neighbours_within_1.25_times_its_shortest_bonds_A": {"Ru": [2.68, 2.71, 2.76, 2.84, 2.84, 2.9, 2.9, 2.93, 2.93, 2.99, 2.99, 3.24, 3.32]}, "widening_over_the_clean_boundary_A": 0.03, "grains'_slide_from_the_start_A": 0.03, "largest_change_in_a_distance_under_3.5_A_from_the_start_A": 0.02, "guest's_Bader_charge_e": 0.39}, "notes_on_the_results": {"doubts": ["In r²SCAN and PBEsol and LAK this cell or the clean one lacks the second, refined self-consistent run, so their difference is less sure."]}}, {"guests_per_nm2": 3.28, "guests'_spacing_along_their_rows_and_between_those_A": [4.3, 7.2], "doubts": ["Some of these results are doubtful; see the notes after them."], "results": {"r²SCAN": {"specific_resistance_fOhm_m2": 0.795, "conductance_per_fOhm_m2": 0.6766, "perfect_crystal's_ballistic_conductance_per_fOhm_m2": 1.46, "percent_of_channels_reflected": 53.8, "program's_estimate_of_the_k_sum's_error_in_the_conductance_percent": 0.8}, "PBEsol": {"specific_resistance_fOhm_m2": 0.79, "conductance_per_fOhm_m2": 0.6773, "perfect_crystal's_ballistic_conductance_per_fOhm_m2": 1.46, "percent_of_channels_reflected": 53.5, "program's_estimate_of_the_k_sum's_error_in_the_conductance_percent": 0.8}, "LAK": {"specific_resistance_fOhm_m2": 0.807, "conductance_per_fOhm_m2": 0.6714, "perfect_crystal's_ballistic_conductance_per_fOhm_m2": 1.46, "percent_of_channels_reflected": 54.2, "program's_estimate_of_the_k_sum's_error_in_the_conductance_percent": 0.8}}, "clean_boundary's_specific_resistance_fOhm_m2": {"r²SCAN": 0.576, "PBEsol": 0.579, "LAK": 0.579}, "added_resistance_fOhm_m2": {"r²SCAN": 0.219, "PBEsol": 0.211, "LAK": 0.228}, "added_as_percent_of_the_clean": {"r²SCAN": 38, "PBEsol": 36, "LAK": 39}, "agreement": "All 3 methods with a value have it raise the resistance, by 36% to 39%.", "in_r²SCAN": {"guest's_neighbours_within_1.25_times_its_shortest_bonds_A": {"Ru": [2.69, 2.73, 2.73, 2.86, 2.86, 2.86, 2.86, 2.93, 2.93, 2.93, 2.93, 3.36, 3.36]}, "widening_over_the_clean_boundary_A": 0.06, "grains'_slide_from_the_start_A": 0.12, "largest_change_in_a_distance_under_3.5_A_from_the_start_A": 0.12, "guest's_Bader_charge_e": 0.39}, "notes_on_the_results": {"doubts": ["In r²SCAN and PBEsol and LAK this cell or the clean one lacks the second, refined self-consistent run, so their difference is less sure."]}}], "the_boundary": {"about": "In r²SCAN, for the clean boundary in the periodic bicrystal. A bond joins atoms within 3.24 Å. An atom is disturbed if its neighbours lie, as a root mean square, over a tenth of the shortest bond from their places in either grain.", "lattice_constants_A": [2.704, 2.704, 4.262], "energy_J_m2": 1.841, "excess_volume_A3_per_A2": 0.29, "repeat's_area_A2": 30.5, "the_boundary's_plane_is": "no mirror or glide plane", "disturbed_atoms_per_nm2": 32.8, "net_bonds_missing_per_nm2": 9.8, "shortest_distances_A": {"bicrystal": {"Ru–Ru": 2.38}, "bulk": {"Ru–Ru": 2.64}}}, "structure_at_3.28_guests_per_nm2": {"guest's_place_among_the_atoms_between_counted_from_0": 22, "repeat_in_the_plane_A": [[4.2623, 0.0, 0.0], [0.0, 7.1544, 0.0]], "lower_crystal": {"fills_the_heights_below_A": 3.179, "vectors_A": [[4.2623, 0.0, 0.0], [0.0, 7.1544, 0.0], [0.0, -2.5551, 0.8851]], "atoms_A": [["Ru", 1.065, 1.723, 5.687], ["Ru", 3.197, 3.256, 5.982]]}, "atoms_between_A": [["Ru", 3.197, 3.764, 3.33], ["Ru", 1.065, 6.829, 3.91], ["Ru", 3.197, 1.208, 4.21], ["Ru", 1.065, 4.274, 4.805], ["Ru", 3.197, 5.814, 5.085], ["Ru", 1.065, 1.713, 5.694], ["Ru", 3.197, 3.243, 5.982], ["Ru", 1.066, 6.33, 6.549], ["Ru", 3.197, 0.704, 6.905], ["Ru", 1.066, 3.758, 7.454], ["Ru", 3.197, 5.3, 7.7], ["Ru", 1.066, 1.224, 8.387], ["Ru", 3.197, 2.752, 8.695], ["Ru", 1.066, 5.806, 9.122], ["Ru", 3.197, 0.175, 9.52], ["Ru", 1.066, 3.256, 10.162], ["Ru", 3.197, 4.796, 10.314], ["Ru", 1.065, 0.657, 11.102], ["Ru", 3.197, 2.223, 11.389], ["Ru", 1.066, 5.482, 11.662], ["Ru", 1.066, 2.743, 12.871], ["Ru", 3.197, 4.4, 12.873], ["Zn", 3.194, 7.087, 12.869], ["Ru", 1.066, 5.484, 14.08], ["Ru", 3.197, 2.221, 14.352], ["Ru", 1.065, 0.657, 14.635], ["Ru", 3.197, 4.792, 15.427], ["Ru", 1.066, 3.252, 15.586], ["Ru", 3.197, 0.173, 16.222], ["Ru", 1.066, 5.803, 16.62], ["Ru", 3.197, 2.75, 17.052], ["Ru", 1.066, 1.222, 17.357], ["Ru", 3.197, 5.299, 18.042], ["Ru", 1.066, 3.758, 18.285], ["Ru", 3.197, 0.698, 18.839], ["Ru", 1.066, 6.324, 19.194], ["Ru", 3.197, 3.239, 19.756], ["Ru", 1.066, 1.707, 20.047], ["Ru", 3.197, 5.809, 20.661], ["Ru", 1.066, 4.268, 20.937], ["Ru", 3.197, 1.206, 21.535]], "upper_crystal": {"fills_the_heights_above_A": 21.679, "vectors_A": [[-4.2623, 0.0, 0.0], [0.0, -7.1544, 0.0], [0.0, 2.5551, 0.8851]], "atoms_A": [["Ru", 3.197, 5.297, 17.991], ["Ru", 1.066, 3.763, 18.286]]}}, "run_times": ["r²SCAN relaxation between two leads, in our DFT code (73 atoms): 12 s on one H200.", "r²SCAN relaxation of a bicrystal and its third vector, in our DFT code (108 atoms): 94 s on 32 vCPUs (AMD EPYC).", "r²SCAN relaxation of a bicrystal and its third vector, in our DFT code (108 atoms): 14 s on one H200.", "r²SCAN relaxation between two leads, in our DFT code, 2 runs (73 to 146 atoms): 115 to 229 s each on 32 vCPUs (AMD EPYC).", "r²SCAN transmission in our DFT code (218 atoms): 192 s on one H100.", "PBEsol transmission in our DFT code (218 atoms): 172 s on one H100.", "LAK transmission in our DFT code (218 atoms): 192 s on one H100.", "r²SCAN transmission in our DFT code, 2 runs (109 atoms): 1,164 to 1,280 s each on 32 vCPUs (AMD EPYC, Intel Xeon).", "PBEsol transmission in our DFT code, 2 runs (109 atoms): 3,491 to 4,588 s each on 32 vCPUs (Intel Xeon).", "LAK transmission in our DFT code, 2 runs (109 atoms): 3,828 to 5,677 s each on 32 vCPUs (Intel Xeon).", "r²SCAN relaxation of a bicrystal and its third vector, in our DFT code, 2 runs (54 atoms): 72 to 81 s each on 16 vCPUs (AMD EPYC)."]}